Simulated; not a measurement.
{"formula": "Sr2V0.5Mn0.5O4", "space_group": "I4/mmm", "property": "random alloy", "of": {"alloy": "Sr2V1-xMnxO4", "x": 0.5}, "method": {"name": "r²SCAN+U (U = 1.7 eV on Mn and 1 eV on V) on a special quasirandom cell of 112 atoms, at 0 K and without the entropy of mixing; the gap is HSE06's without spin–orbit coupling, from that cell's highest filled level to its lowest empty one", "program": "The DFT code, and icet 4.0 for the arrangement", "known_error": "In our tests on 44 magnetic insulators of 3d metals, HSE06 missed the measured gap, mostly an edge of absorption, by 0.7 eV on average, and was usually too wide."}, "notes": ["Those differ slightly, which adds to the error of any difference between the runs, and can by itself fail a check.", "The gap is that of one small arrangement, whose outermost levels may lie on a few atoms, so it can differ in a larger cell.", "In our tests two codes' mixing energies differed by up to 1.3 meV per atom, which here would be 0.04 eV in the interaction parameter.", "HSE06 can hold up the moments of an open d shell, and open a false gap in a compound that is really a metal, or make a real gap far too wide.", "r²SCAN+U can choose the wrong magnetic order for an end member, or give one to a crystal that really has none.", "The distances are means over each shared site's 6 nearest atoms.", "The formation energy is relative to fcc Sr (ferromagnetic in r²SCAN, unlike the real metal; the moments lower that metal by about 8 meV per Sr atom), Mn's fitted energy, V's fitted energy and O₂'s fitted energy."], "caution": "Some of these results are doubtful; see the notes after them.", "values": {"band_gap_eV": 1.75, "mixing_energy_meV_per_atom": -7.1, "interaction_parameter_eV_per_shared_site": -0.198, "formation_energy_eV_per_atom": -2.883, "net_spin_moment_μB_per_atom": 0.0, "mean_sizes_of_spin_moments_in_atomic_spheres_μB": {"Mn": 2.79, "V": 0.49}, "density_g_per_cm3": 5.25, "volume_Å3_per_atom": 13.19, "volume_above_vegards_law_percent": 0.9, "mean_nearest_neighbour_distances_Å": {"V–O": 1.92, "Mn–O": 1.94}}, "structure": {"cell": {"a": 3.864, "c": 12.372}, "sites": [["Sr", "4e", 0, 0, 0.3572], [{"V": 0.5, "Mn": 0.5}, "2a", 0, 0, 0], ["O", "4c", 0, 0.5, 0], ["O", "4e", 0, 0, 0.1556]], "relaxed_in": "r²SCAN+U", "starting_structure": "one between the relaxed Sr2VO4 and Sr2MnO4, both begun in the structure of Sr2VO4, which is a measured one from the Crystallography Open Database"}, "ground_state": {"method": "r²SCAN+U", "program": "dft", "energy_above_hull_meV_per_atom": 40}, "notes_on_the_results": {"notes": ["Among measured and predicted phases the hull is of Sr4Mn2O7 (P2_1/c), Sr3V2O8 (R-3m) and SrO (Fm-3m), and lies 47 meV per atom below the end members in this structure, from which the mixing energy is taken.", "The cell's spins were started in the antiferromagnetic order that was found for Sr2MnO4, with its ions' orbitals filled as in the end members. No other start was tried, so a lower state may exist, and a real alloy's spins may be disordered. The mixing energy is taken from each end member's own lowest state, which for Sr2VO4 is antiferromagnetic.", "A U can give moments to a compound with one d electron that really has none, as it does the metal SrVO₃, and VO₂, whose ions really pair. An end member here has similarly small moments, so the alloy's values may share that doubt.", "The structure is the supercell's average, in Sr2VO4's symmetry, and the atoms lie up to 0.15 Å from its sites. A learned potential took the relaxation's first steps, and DFT finished it."]}, "run_times": {"this_property": ["r²SCAN+U single point, 36 runs: from 5 s (7 atoms, 100 k-points, spin-polarised) to 1.9 min (14 atoms, 256 k-points, spin-polarised) on 4 vCPUs, summing to 11 min.", "r²SCAN+U single point, 4 runs (14 atoms, spin-polarised): from 7 s to 11 s (both of those: 144 k-points, light settings) on 16 vCPUs (AMD EPYC), summing to 36 s.", "r²SCAN+U single point (14 atoms, 50 k-points, spin-polarised): 3 s on one H100 GPU.", "r²SCAN+U single point (112 atoms, 48 k-points, spin-polarised): 12 min on 32 vCPUs (AMD EPYC).", "r²SCAN+U search for the lowest filling of the orbitals, 6 runs (spin-polarised, light settings): from 4 s to 21 min (both of those: 14 atoms, 3×3×3 k-mesh) on 4 vCPUs, summing to 27 min.", "r²SCAN+U relaxation, 2 runs (spin-polarised): 24 s (7 atoms, 243 k-points, 7 steps) and 77 s (14 atoms, 120 k-points, 16 steps) on 4 vCPUs (Intel Xeon).", "r²SCAN+U relaxation, 2 runs (14 atoms, spin-polarised): 4 s (120 k-points, 3 steps) and 4 s (200 k-points, 6 steps) on one H100 GPU.", "r²SCAN+U relaxation, 5 runs (spin-polarised): from 9 s (7 atoms, 400 k-points, 6 steps) to 16 min (112 atoms, 18 k-points, 8 steps) on 16 vCPUs (AMD EPYC), summing to 17 min.", "r²SCAN+U single point, 2 runs: 5 s (7 atoms, 243 k-points, light settings) and 49 s (14 atoms, 48 k-points, spin-polarised) on 4 vCPUs.", "r²SCAN+U single point with band energies, 3 runs (14 atoms, 200 k-points, spin-polarised): from 22 s (bands at 17 k-points) to 68 s (bands at 128 k-points) on 4 vCPUs (Intel Xeon), summing to 2.1 min.", "r²SCAN+U single point with band energies, 2 runs (14 atoms, 200 k-points, spin-polarised): 13 s (bands at 8 k-points) and 17 s (bands at 62 k-points) on 16 vCPUs (AMD EPYC).", "r²SCAN+U single point with band energies, 2 runs (112 atoms, 48 k-points, spin-polarised): 17 min (bands at 59 k-points) and 20 min (bands at 97 k-points) on 32 vCPUs (AMD EPYC).", "The learned potential PET-OMat, first guess at the structure, which DFT may not use (7 atoms): 10 s on 4 vCPUs (AMD EPYC).", "The learned potential PET-OMat, relaxations of the shaken end members, with the choice of their supercell (112 atoms): 41 s on 4 vCPUs (AMD EPYC).", "icet and the learned potential PET-OMat, search for a special quasirandom structure, and its relaxation to start DFT from (112 atoms): 38 s on 4 vCPUs (Intel Xeon).", "r²SCAN+U relaxation, unconverged, 2 runs (112 atoms, 18 k-points, spin-polarised, 6 steps): 17 to 30 min each on 16 vCPUs (AMD EPYC).", "HSE06 single point with band energies (112 atoms, 4 k-points, bands at 3 k-points, spin-polarised): 9.0 min on 32 vCPUs (AMD EPYC).", "Together these used 51 vCPU-hours and 11 s of an H100.", "Its runs, timed or not, include those on its pure end members."]}}